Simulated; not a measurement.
{"formula": "La2Ni2Cu3", "space_group": "C2/m", "property": "orbital make-up of the electronic states", "method": {"name": "r²SCAN, with Löwdin's projections of the states", "program": "our DFT code", "known_error": "In our tests on 61 crystals, our DFT code and VASP agreed within 0.05 eV on a centre and 1 point on a share nine times in ten, but another choice of orbitals often changes a share by 10 to 60% of itself, and typically moves a centre by 0.1 eV, or by 0.3 for an early metal's d and 0.7 for a metal's p."}, "notes": ["Our DFT code projects the states on free atoms' orbitals, made orthogonal by Löwdin's method, and our own script averages over energy, so counts and shares are approximate.", "A shell's centre is the mean energy of the middle 80% of its filled states, over all its element's atoms, and its marks are the means around their 10% and 90% points. Its count includes its share of the bonds, so a formally empty shell has one too.", "Energies are from the Fermi level, and states are counted down to −12 eV, or −17 for La 5d. A shell may have gaps between its marks, so its centre is a mean and needn't be a level. Weight in a distant band can pull a mark far out, and the centre too.", "Densities of states are of both spins, and are converged to about 5%, except beside narrow peaks and in dips. Those at the Fermi level are averaged over about 0.1 eV, so beside a steep edge they take in its tail.", "The rest of the states lies in shells that aren't named, such as most elements' outer s, or in no orbital, as between the atoms. Most metals' empty p shells aren't projected on, so their neighbours' counts and shares take in part of that weight.", "The d shell of La is wide enough to take in part of the neighbours' states, so its weight in the filled states and at the Fermi level can be too high.", "The f shell of La is empty in the free atom, so its count is mixed in from other states, and its weight in the filled states and at the Fermi level depends much on the projection."], "structure": {"cell": {"a": 10.169, "b": 4.108, "c": 6.552, "beta": 103.14}, "sites": [["La", "4i", 0.3323, 0, 0.2958], ["Ni", "4i", 0.0604, 0, 0.3686], ["Cu", "2a", 0, 0, 0], ["Cu", "4i", 0.4067, 0, 0.8214]], "relaxed_in": "r²SCAN", "starting_structure": "a calculated one from the Alexandria database"}, "values": {"filled_shells": {"La 5d": {"electrons_per_atom": 2.3, "centre_eV": -2.34, "lower_mark_eV": -4.6, "upper_mark_eV": -0.4}, "La 4f": {"electrons_per_atom": 0.2, "centre_eV": -1.9, "lower_mark_eV": -3.7, "upper_mark_eV": -0.3}, "Ni 3d": {"electrons_per_atom": 8.9, "centre_eV": -1.81, "lower_mark_eV": -3.2, "upper_mark_eV": -0.9}, "Cu 3d": {"electrons_per_atom": 9.7, "centre_eV": -3.2, "lower_mark_eV": -4.2, "upper_mark_eV": -2.0}}, "states_at_the_fermi_level_per_eV_per_atom": 0.56, "mean_states_per_eV_per_atom_in_ranges_from_the_fermi_level": {"−1.5 to 0 eV": 1.03, "−0.3 to 0 eV": 0.55, "0 to 0.3 eV": 0.58, "0 to 1.5 eV": 0.8}, "shares_at_the_fermi_level_percent": {"La 5d": 37, "Ni 3d": 25, "Cu 3d": 7, "La 4f": 4, "the rest": 27}, "states_at_the_fermi_level_per_eV_per_atom_of_its_element": {"La 5d": 0.73, "La 4f": 0.071, "Ni 3d": 0.5, "Cu 3d": 0.092}}, "ground_state": {"method": "r²SCAN", "program": "our DFT code", "energy_above_hull_meV_per_atom": 28, "magnetic_order": "none"}, "notes_on_the_results": {"notes": ["Within 1.5 eV of the Fermi level the density of states, per eV and atom and averaged over about 0.1 eV, is highest (2.53) at the lower end of that range. Within 1.5 eV of the Fermi level it is lowest (0.52) at −0.70 eV."]}, "run_times": {"this_property": ["Our DFT code, r²SCAN single point with density of states (7 atoms, 486 k-points, 3,179-point k-mesh for the density of states): 36 s on 16 vCPUs (AMD EPYC)."]}}